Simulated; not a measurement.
{"formula": "Ba4Ga4SnSe12", "space_group": "P-42_1c", "property": "piezoelectric response", "method": {"name": "r²SCAN+rVV10, from the Berry phases and stresses of strained cells, the Born charges and the vibrations at Γ, at 0 K, with the response to a field in r²SCAN", "program": "dft", "known_error": "In our tests of r²SCAN on three crystals like wurtzite, d₃₃ was 2 to 20% from the measured one, and a soft crystal's coefficients, or those whose electrons' and atoms' parts largely cancel, can be much further off."}, "notes": ["The coefficients are the independent ones of one domain, in Voigt's notation, with x along a and y in the plane of a and b. e is for a held strain, and d for a free crystal. Both change sign in the inverted crystal.", "The values leave out spin–orbit coupling.", "The remaining notes are on the crystal's structure and ground state.", "The gap in r²SCAN+rVV10 is typically 20 to 30% too narrow, by our tests.", "With spin–orbit coupling a gap in r²SCAN+rVV10 is usually too narrow, so it needn't be nearer the real one than the gap without."], "caution": "Some of these results are doubtful; see the notes after them.", "structure": {"cell": {"a": 13.663, "c": 6.487}, "sites": [["Ba", "8e", 0.0207, 0.3062, 0.4534], ["Ga", "8e", 0.1431, 0.7556, 0.9477], ["Sn", "2a", 0, 0, 0], ["Se", "8e", 0.0138, 0.6417, 0.9559], ["Se", "8e", 0.0919, 0.8947, 0.7422], ["Se", "8e", 0.1961, 0.794, 0.2924]], "relaxed_in": "r²SCAN+rVV10", "starting_structure": "a measured one from the Crystallography Open Database"}, "values": {"largest_longitudinal_e_C_per_m2": 0.04, "largest_longitudinal_d_pC_per_N": 0.7, "largest_shear_d_pC_per_N": 7.8, "size_of_hydrostatic_d_pC_per_N": 0.0, "largest_longitudinal_g_mV_m_per_N": 6.8, "largest_thickness_coupling_k2_percent": 0.0, "largest_shear_thickness_coupling_k2_percent": 0.3, "largest_clamped_film_e31f_C_per_m2": 0.18, "largest_harvesting_figure_GPa": 0.31, "e_C_per_m2": {"e14": 0.04, "e36": -0.18}, "d_pC_per_N": {"d14": 2.1, "d36": -7.8}, "elastic_constants_GPa": {"C11": 53.1, "C12": 34.0, "C13": 20.4, "C33": 72.7, "C44": 16.8, "C66": 22.8}}, "ground_state": {"method": "r²SCAN+rVV10", "program": "dft", "energy_above_hull_meV_per_atom": 0, "magnetic_order": "none"}, "notes_on_the_results": {"notes": ["The longitudinal e is largest in size along (x, y, z) = (0.58, 0.58, 0.58), at −0.04 C/m². Of that, −0.19 comes from the electrons with the atoms held, and +0.15 from the atoms' shifts, to which the vibration at 225 cm⁻¹ (56% Se, 30% Ga and 14% Sn, by kinetic energy) gives +0.14.", "A plate's most nearly longitudinal thickness vibration has a coupling k² of under 0.1%, however the plate is cut. A shear thickness vibration's k² is up to 0.3%, with the normal along (x, y, z) = (0.68, 0.00, 0.73). Its motion is along (x, y, z) = (0.00, 1.00, 0.00), with an e of 0.07 C/m² in size and a stiffness at zero field of 19.6 GPa. The static permittivity along that normal is 11.5.", "In a film that its substrate holds in the plane, the transverse coefficient e₃₁,f, which is the charge on its faces for a stretch in the plane, is up to 0.18 C/m² in size, with the film's normal along c. With that normal, e₃₁,f is −0.18 C/m² for a stretch along (x, y, z) = (0.71, 0.71, 0.00), against +0.18 for one across that. Of the −0.18, −0.15 comes from the electrons with the atoms held, and −0.03 from the atoms' shifts. The harvesting figure e₃₁,f²/ε is up to 0.31 GPa, with the normal along c, where the film's relative permittivity is 11.6.", "In size, the largest longitudinal d is 0.7 pC/N, along (x, y, z) = (0.58, 0.58, 0.58). The largest voltage coefficient g of a plate with electrodes on its faces, which is d over the free crystal's permittivity, both along its normal, is 6.8 mV m/N, along (x, y, z) = (0.58, 0.58, 0.57). The largest shear coefficient of any cut is 7.8 pC/N in size, with the field along c, and the shear in the plane normal to the field. The crystal isn't polar, so an equal pressure on all sides gives no polarisation.", "The electrons' and the atoms' parts largely cancel, so e and the figures that follow from it are rough.", "The remaining notes are on the crystal's structure and ground state.", "The ground state's band edges weren't searched for again with spin–orbit coupling, so its gap with that may be too wide."]}, "run_times": {"this_property": ["r²SCAN+rVV10 finite-difference Γ-point phonons with their ground state (42 atoms, 12 k-points): 11 min on 16 vCPUs (Intel Xeon).", "r²SCAN DFPT permittivity and Born charges with their ground state (42 atoms, 12 k-points, further k-points of its own for the field's response): 3.3 min on 16 vCPUs (AMD EPYC).", "r²SCAN+rVV10 single point with Berry-phase polarisation, 2 runs (42 atoms, 45 k-points): 4.3 to 5.5 min each on 16 vCPUs (AMD EPYC).", "r²SCAN+rVV10 single point with Berry-phase polarisation, 3 runs (42 atoms, 45 k-points): 37 to 45 s each on one H100 GPU, summing to 2.1 min.", "Together these used 6.5 vCPU-hours and 2.1 min of an H100."]}}